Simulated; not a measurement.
{"formula": "CsAlF4·2H2O", "space_group": "C2/c", "property": "Seebeck coefficient against doping and temperature", "of": {"carriers": "electrons"}, "method": {"name": "Boltzmann equation at a constant relaxation time, on r²SCAN's bands with spin–orbit coupling", "program": "The DFT code and BoltzTraP2 26.3.1", "known_error": "In our only tests with gaps over 1 eV in r²SCAN, on three oxides and TiCoSb, whose gaps reach 2.2 eV, it fell short of all 14 measured coefficients, typically by a third."}, "notes": ["BoltzTraP2 interpolated the bands from 125 k-points that symmetry leaves distinct, and misses further points near the edges by about 2 meV.", "Each mass is that of one parabolic band with as many electrons and the same conductivity or Seebeck coefficient.", "The values without an axis are for grains of all orientations side by side. In so low a symmetry the axes are the conductivity's principal ones, which are found anew at each doping and temperature.", "While one sign of carrier conducts, the coefficient depends on how the relaxation time changes with energy, and not on its length. The second set of values has scattering in proportion to the density of states, which in doped crystals missed measurements by more, nearly always falling short, and sometimes had the wrong sign.", "The highest power factor is sought among the dopings of 10¹⁷ to 10²¹ per cm³ that give the coefficient the carriers' own sign, and leave the Fermi level within 0.5 eV of the gap.", "Doping only moves the Fermi level in the static crystal's bands, which is crude at 10²¹ per cm³. Phonon drag and polarons are left out, and whether the crystal can be so doped or so heated isn't calculated.", "The remaining notes are on the crystal's structure and ground state.", "The gap in r²SCAN is typically 20 to 30% too narrow, by our tests."], "caution": "Some of these results are doubtful; see the notes after them.", "structure": {"cell": {"a": 11.498, "b": 6.65, "c": 8.828, "beta": 123.4}, "sites": [["Cs", "4e", 0, 0.2269, 0.25], ["Al", "4c", 0.25, 0.25, 0], ["O", "8f", 0.1425, 0.3423, 0.7517], ["H", "8f", 0.0548, 0.2731, 0.6623], ["H", "8f", 0.1829, 0.4054, 0.689], ["F", "8f", 0.092, 0.1695, 0.9757], ["F", "8f", 0.2313, 0.4964, 0.0709]], "relaxed_in": "r²SCAN", "starting_structure": "a calculated one from the Materials Project"}, "values": {"net_doping_per_cm3": [1e+18, 1e+19, 1e+20, 1e+21], "seebeck_coefficient_microvolt_per_K": {"300 K": [-406, -215, -69, null], "600 K": [-496, -300, -125, null], "900 K": [-549, -352, -167, null]}, "seebeck_coefficient_with_scattering_by_density_of_states_microvolt_per_K": {"300 K": [-357, -173, -46, null], "600 K": [-448, -254, -89, null], "900 K": [-500, -304, -125, null]}, "seebeck_coefficient_by_axis_microvolt_per_K": {"best conducting": {"300 K": [-406, -216, -69, null], "600 K": [-496, -300, -125, null], "900 K": [-549, -352, -168, null]}, "second": {"300 K": [-406, -215, -69, null], "600 K": [-496, -300, -125, null], "900 K": [-549, -352, -167, null]}, "third": {"300 K": [-406, -215, -69, null], "600 K": [-495, -300, -125, null], "900 K": [-548, -351, -167, null]}}, "conductivity_over_relaxation_time_1e18_per_ohm_m_s": {"300 K": [0.055, 0.55, 5.3, null], "600 K": [0.054, 0.54, 5.3, null], "900 K": [0.053, 0.53, 5.2, null]}, "conductivity_over_relaxation_time_by_axis_1e18_per_ohm_m_s": {"best conducting": {"300 K": [0.059, 0.58, 5.7, null], "600 K": [0.058, 0.57, 5.6, null], "900 K": [0.056, 0.56, 5.5, null]}, "second": {"300 K": [0.055, 0.55, 5.4, null], "600 K": [0.054, 0.54, 5.3, null], "900 K": [0.053, 0.53, 5.2, null]}, "third": {"300 K": [0.051, 0.51, 4.9, null], "600 K": [0.05, 0.5, 4.9, null], "900 K": [0.049, 0.49, 4.8, null]}}, "fermi_level_above_the_conduction_band_bottom_eV": {"300 K": [-0.06, 0.01, 0.15, null], "600 K": [-0.17, -0.04, 0.13, null], "900 K": [-0.3, -0.12, 0.11, null]}, "conductivity_mass_in_electron_masses": {"300 K": [0.51, 0.51, 0.53, null], "600 K": [0.52, 0.52, 0.54, null], "900 K": [0.53, 0.54, 0.55, null]}, "seebeck_mass_in_electron_masses": {"300 K": [0.51, 0.51, 0.51, null], "600 K": [0.51, 0.51, 0.51, null], "900 K": [0.51, 0.51, 0.52, null]}, "highest_power_factor_over_relaxation_time_1e10_W_per_m_K2_s": {"300 K": 3.0, "600 K": 8.2, "900 K": 15}, "doping_at_that_power_factor_per_cm3": {"300 K": 3e+19, "600 K": 9e+19, "900 K": 2e+20}, "seebeck_coefficient_at_that_power_factor_microvolt_per_K": {"300 K": -129, "600 K": -135, "900 K": -136}, "gap_of_these_bands_eV": 7.33}, "ground_state": {"method": "r²SCAN", "program": "dft", "energy_above_hull_meV_per_atom": 0, "magnetic_order": "none"}, "notes_on_the_results": {"notes": ["The bands have a gap of 7.33 eV, against a gap of 7.33 eV without spin–orbit coupling.", "Within 0.3 eV of their bottom, the conduction bands have minima at Γ (one valley).", "A null Seebeck coefficient at one doping is where the Fermi level would lie over 0.5 eV beyond the gap, which wasn't calculated."]}, "run_times": {"this_property": ["r²SCAN+SOC single point with band energies, 3 runs (24 atoms, 36 k-points): from 17 s (bands at 36 k-points) to 24 s (bands at 82 k-points) on 16 vCPUs (AMD EPYC), summing to 60 s.", "BoltzTraP2, band interpolation and Boltzmann transport (24 atoms, 16 bands, 125 irreducible k-points): 6 s on 4 vCPUs (AMD EPYC).", "BoltzTraP2, band interpolation and search for valleys (24 atoms, 16 bands, 125 irreducible k-points): 2 s on 4 vCPUs (AMD EPYC).", "Together these used 17 vCPU-minutes."]}}